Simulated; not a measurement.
{"formula": "Ru3S8", "space_group": "R-3", "property": "Mössbauer parameters", "of": {"nucleus": "99Ru"}, "method": {"name": "r²SCAN", "program": "dft", "known_error": "In our tests its isomer shifts missed 11 measured ones by 0.06 mm/s on average, of a range of 1.9."}, "notes": ["The parameters are for atoms at rest. Velocities are for the γ ray of 89.4 keV. The coupling is eQVzz, for the excited level's tabulated quadrupole moment Q of +231 mb (Stone, IAEA, INDC(NDS)-0833, 2021).", "The isomer shift is against Ru metal, from the density at the nucleus by a straight line that is fitted to the measured shifts of 11 sites. Four of those are complex ions, which we calculated in salts of our own choice. We haven't compared this nucleus's calculated couplings with measured ones."], "values": {"sites": {"Ru": {"isomer_shift_mm_per_s": -0.43, "quadrupole_coupling_mm_per_s": 0.3, "Vzz_1e21_V_per_m2": 3.92, "asymmetry": 0.38, "Vzz_axis": "at 66° to its shortest bond (to S)"}}}, "structure": {"cell": {"a": 8.078, "c": 9.709}, "sites": [["Ru", "9d", 0.5, 0, 0.5], ["S", "6c", 0, 0, 0.1127], ["S", "18f", 0.0253, 0.2742, 0.3652]], "relaxed_in": "r²SCAN", "starting_structure": "a calculated one from the Alexandria database"}, "ground_state": {"method": "r²SCAN", "program": "dft", "energy_above_hull_meV_per_atom": 84, "magnetic_order": "none"}, "notes_on_the_results": {"notes": ["By Löwdin's projections, Ru's d orbitals hold 7.26 electrons, and dxy + dx²−y² − (dxz + dyz)/2 − dz² is +0.14, with z along the axis of Vzz. These counts move charge from anions to cations, so they compare only between sites with like neighbours, and to about 0.03 electron. A positive imbalance makes Vzz more positive, but uneven p orbitals, which aren't counted, often outweigh it."]}, "run_times": {"this_property": ["r²SCAN single point with electric field gradients, 2 runs (11 atoms): 8 s (500 k-points) and 14 s (1,024 k-points) on 16 vCPUs (Intel Xeon).", "r²SCAN single point (11 atoms, 500 k-points): 9 s on 16 vCPUs (Intel Xeon).", "Together these used 8.3 vCPU-minutes."]}}